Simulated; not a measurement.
{"formula": "LaMnIrGe2", "space_group": "I-4m2", "property": "magnetic ground state among collinear orders", "method": {"name": "r²SCAN", "program": "dft", "known_error": "On metals of V to Ni other than oxides and halides in our tests, it told rightly whether a magnet has a net moment or is an antiferromagnet in 82 of 96, made strong magnets' net moments 14% too large on average, and gave moments to 13 of 22 that have no magnetic order. Its competing phases and elements may have used any of our builds. Put on one zero, their energies agreed within 0.13 meV per atom in nine of ten, but about one magnetic run in fifty ended in another state."}, "notes": ["The moments are spins alone, and a site's is that within a sphere whose radius is about 0.4 of its atom's shortest bond.", "The values with spin–orbit coupling rest on a further run, with no atom moved and the spins started along c. All the others leave it out.", "Plain r²SCAN's moments in the antiferromagnetic metals that we tested were about right where the measured ones are large, but 1 to 2 μB too high where those are about 2 μB or less. Plain r²SCAN also gives moments, small or large, to many metals that have no magnetic order."], "caution": "Some of these results are doubtful; see the notes after them.", "values": {"magnetic_order": "antiferromagnetic", "kind_of_order_is_decided_in_this_method": true, "net_moment_μB_per_formula_unit": 0.0, "site_moments_μB": {"Mn": [3.57, -3.57], "Ge": [0.05, -0.05, 0.0]}, "with_spin_orbit": {"sizes_of_spin_moments_μB": {"Mn": 3.56}}, "without_it_on_the_same_k_points": {"sizes_of_spin_moments_μB": {"Mn": 3.57}}, "list_of_orders": [{"order": "the ground state's order (spins opposed in half of the Mn–Mn pairs at 4.20 Å and half at 6.15 Å)", "energy_meV_per_magnetic_atom": -54}, {"order": "spins opposed in none of the Mn–Mn pairs at 4.20 Å and all at 6.15 Å", "energy_meV_per_magnetic_atom": -3.5}, {"order": "parallel spins", "energy_meV_per_magnetic_atom": 0}, {"order": "spins opposed in all of the Mn–Mn pairs at 4.20 Å and half at 6.15 Å", "energy_meV_per_magnetic_atom": 101}]}, "structure": {"cell": {"a": 4.147, "c": 10.955}, "sites": [["La", "2a", 0, 0, 0], ["Mn", "2c", 0, 0.5, 0.25], ["Ir", "2d", 0, 0.5, 0.75], ["Ge", "4e", 0, 0, 0.3793]], "relaxed_in": "r²SCAN", "starting_structure": "a calculated one from the Alexandria database"}, "ground_state": {"method": "r²SCAN", "program": "dft", "energy_above_hull_meV_per_atom": 0}, "notes_on_the_results": {"notes": ["By their coarse meshes of k-points, the list's energies can be several meV off.", "Spins are opposed in half of the Mn–Mn pairs at 4.15 Å and in all at 5.86 Å. The spins form alternating (101) layers, 3.9 Å apart.", "This is the lowest state found from four collinear starts. The list's distances and energies, per Mn, are from rougher runs with fewer k-points, on the structure relaxed from parallel spins. With the two compared states relaxed and with the full k-points, this state lies 80 meV per Mn below parallel spins.", "In its magnetic order, a distortion shifts atoms by up to 0.01 Å, which is averaged out in the structure that is given."]}}